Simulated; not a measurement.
{"formula": "HfZnGa", "space_group": "P-6m2", "property": "relaxed structure and formation energy", "method": {"name": "r²SCAN", "program": "dft", "known_error": "On alloys and other crystals with few anions or none in our tests, it missed measured formation enthalpies by 0.05 eV per atom and volumes by 1.5% on average. Its competing phases and elements may have used any of our builds. Put on one zero, their energies agreed within 0.13 meV per atom in nine of ten, but about one magnetic run in fifty ended in another state."}, "notes": ["A learned potential took the relaxation's first steps, and DFT finished it. No distortion of lower symmetry was looked for, except any that an order of spins or orbitals brings, so the crystal may be unstable against one.", "The values with spin–orbit coupling rest on a further run, with no atom moved. All the others leave it out.", "The hull is built from a list of measured and predicted phases of these elements, in the same method. Most of those were relaxed by a learned potential and then loosely by DFT, which in a few left the potential's cell as it was.", "In our tests the cohesive energies of 22 transition metals missed by 0.4 eV per atom on average, and a compound carries its elements' errors in proportion.", "The states at the Fermi level are averaged over about 0.1 eV.", "The formation energy is relative to hcp Hf, hcp Zn and α-Ga."], "values": {"formation_energy_eV_per_atom": -0.436, "energy_above_hull_meV_per_atom": 22, "cohesive_energy_eV_per_atom": 3.99, "band_gap_eV": 0.0, "states_at_fermi_level_per_eV_per_atom": 0.33, "unenhanced_sommerfeld_coefficient_mJ_per_K2_per_mol_of_atoms": 0.77, "density_g_per_cm3": 10.48, "volume_Å3_per_atom": 16.57, "magnetic_order": "none", "formation_energy_with_spin_orbit_eV_per_atom": -0.435, "band_gap_with_spin_orbit_eV": 0.0, "states_at_fermi_level_with_spin_orbit_per_eV_per_atom": 0.34, "dimensions_of_bonding": 3, "is_polar": false, "nearest_neighbours_Å": {"Zn–Ga": 2.46, "Hf–Zn": 2.92}, "neighbours": {"Hf": "6 Zn at 2.92 Å, 6 Ga at 2.92 Å and 2 Hf at 3.17 Å", "Zn": "3 Ga at 2.46 Å, 6 Hf at 2.92 Å and 2 Zn at 3.17 Å", "Ga": "3 Zn at 2.46 Å, 6 Hf at 2.92 Å and 2 Ga at 3.17 Å"}, "lowest_mixture_of_other_formulas": [{"formula": "HfZn2Ga", "space_group": "P4/mmm", "share_of_atoms": 0.667, "formation_energy_eV_per_atom": -0.385, "structure_is_from": "the Materials Project"}, {"formula": "HfGa", "space_group": "I4_1/amd", "share_of_atoms": 0.333, "formation_energy_eV_per_atom": -0.604, "structure_is_by_analogy": true}], "energy_above_that_mixture_meV_per_atom": 22}, "structure": {"cell": {"a": 4.253, "c": 3.173}, "sites": [["Hf", "1a", 0, 0, 0], ["Zn", "1d", "1/3", "2/3", 0.5], ["Ga", "1f", "2/3", "1/3", 0.5]], "relaxed_in": "r²SCAN", "before_relaxation": {"source": "a calculated one from the Alexandria database", "space_group": "P-6m2", "cell": {"a": 4.295, "c": 3.188}, "sites": [["Hf", "1a", 0, 0, 0], ["Zn", "1d", "1/3", "2/3", 0.5], ["Ga", "1f", "2/3", "1/3", 0.5]]}}, "notes_on_the_results": {"notes": ["The HfGa in the mixture lies 29 meV per atom below a measured form, which is in space group Pbcm (COD 1522450).", "Another structure of this formula, one built by analogy with a form of HfZnAl, in space group Imma, lies 29 meV per atom above the crystal.", "No lower state came from starting with parallel spins."]}, "run_times": {"relaxation_and_ground_state": ["The learned potential PET-MAD, first guess at the structure, which DFT may not use (3 atoms): 13 s on 4 vCPUs (AMD EPYC).", "r²SCAN single point, 4 runs (3 atoms): from 4 s (704 k-points, light settings) to 7 s (704 k-points, spin-polarised, light settings) on 4 vCPUs (AMD EPYC), summing to 25 s.", "r²SCAN relaxation (3 atoms, 972 k-points, 5 steps): 10 s on 4 vCPUs (AMD EPYC).", "r²SCAN relaxation (3 atoms, 5,376 k-points, 6 steps): 14 s on 16 vCPUs (AMD EPYC).", "r²SCAN single point with band energies (3 atoms, 972 k-points, bands at 348 k-points): 12 s on 4 vCPUs (AMD EPYC).", "r²SCAN single point with density of states (3 atoms, 3,528 k-points): 15 s on 4 vCPUs (AMD EPYC).", "r²SCAN+SOC single point with density of states (3 atoms, 3,528 k-points): 16 s on 16 vCPUs (AMD EPYC).", "Together these used 13 vCPU-minutes."]}}